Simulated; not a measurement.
{"formula": "C5H9LuN2O8", "space_group": "C222_1", "property": "effective masses", "method": {"name": "r²SCAN+rVV10 without spin–orbit coupling or phonons, as the bare bands' conductivity masses, averaged over each edge's carriers at 300 K", "program": "The DFT code and BoltzTraP2 26.3.1"}, "notes": ["A carrier's mass is the harmonic mean over directions.", "The distance to the next band is the least at one k-point, among the states within 0.1 eV of the edge.", "r²SCAN puts lutetium's filled 4f level too high, so it may form the valence top here or mix into it, where a real crystal's doesn't.", "Coordinates of k are in the reciprocal axes of the conventional cell.", "The remaining notes are on the crystal's structure and ground state.", "The gap in r²SCAN+rVV10 is typically 20 to 30% too narrow, by our tests."], "caution": "Some of these results are doubtful; see the notes after them.", "structure": {"cell": {"a": 6.561, "b": 18.155, "c": 8.287}, "sites": [["N", "8c", 0.1417, 0.0603, 0.1662], ["H", "4a", 0.747, 0, 0], ["H", "4b", 0, 0.1537, 0.25], ["H", "4b", 0, 0.8111, 0.25], ["H", "8c", 0.1605, 0.0046, 0.1724], ["H", "8c", 0.2093, 0.2088, 0.4417], ["H", "8c", 0.2396, 0.0915, 0.0994], ["Lu", "4b", 0, 0.3567, 0.25], ["C", "4a", 0.5788, 0, 0], ["C", "4b", 0, 0.0937, 0.25], ["C", "4b", 0, 0.8717, 0.25], ["C", "8c", 0.2343, 0.2554, 0.5251], ["O", "8c", 0.013, 0.4491, 0.4284], ["O", "8c", 0.1669, 0.096, 0.7275], ["O", "8c", 0.173, 0.3178, 0.4816], ["O", "8c", 0.177, 0.257, 0.1565]], "relaxed_in": "r²SCAN+rVV10", "starting_structure": "a measured one from the Crystallography Open Database"}, "values": {"electron_mass_mₑ": 5.7, "electron_masses_by_direction_mₑ": {"along c": 2.7, "along a": 8.1, "along b": 28}, "electron_density_of_states_mass_mₑ": 7.5, "effective_density_of_conduction_states_at_300_K_per_cm3": 5.2e+20, "conduction_bottom_at": "near k = (0.41, 1, 0)", "distance_to_the_next_conduction_band_eV": 0.02, "hole_mass_mₑ": 5.8, "hole_masses_by_direction_mₑ": {"along c": 2.6, "along b": 13, "along a": 18}, "hole_density_of_states_mass_mₑ": 7.6, "effective_density_of_valence_states_at_300_K_per_cm3": 5.2e+20, "valence_top_at": "zone-boundary point k = (0.5, 0.5, 0)", "distance_to_the_next_valence_band_eV": 0.0}, "ground_state": {"method": "r²SCAN+rVV10", "program": "dft", "energy_above_hull_meV_per_atom": 121, "magnetic_order": "none"}, "notes_on_the_results": {"notes": ["The conduction band comes within 0.02 eV of its bottom at the zone-boundary point k = (0.5, 0.5, 0) too.", "HSE06 puts the valence top at Γ, so the holes' masses may differ from these."], "on_the_method": {"known_error": "We have no test on bands as narrow as its electrons' and holes', whose masses depend strongly on the functional, and whose real carriers often hop as small polarons."}}, "run_times": {"this_property": ["r²SCAN+rVV10 single point with band energies, 6 runs (50 atoms, 24 k-points): from 12 s (bands at 1 k-point) to 1.7 min (bands at 320 k-points) on 16 vCPUs (AMD EPYC), summing to 4.9 min.", "BoltzTraP2, band interpolation and Boltzmann transport (50 atoms, 15 bands, 181 irreducible k-points): 5 s on 4 vCPUs (AMD EPYC).", "Together these used 79 vCPU-minutes."]}}